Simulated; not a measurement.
{"formula": "C4H12F2Ga2N2O8P2", "space_group": "P-1", "property": "refractive index and optical absorption", "method": {"name": "r²SCAN+rVV10 by independent particles, moved to HSE06's gap, without excitons, local fields, phonons or spin–orbit coupling", "program": "dft", "known_error": "In our tests on 54 crystals with direct gaps over 1.2 eV, it missed the refractive index measured below the gap by 3% on average, while Abbe numbers were about a quarter too high, and absorption near the edge was often only half the measured."}, "notes": ["Local fields would lower the index and the absorption most for light polarised perpendicular to its layers. In our tests on four layered semiconductors, that index less the one within the layers was 0.2 to 0.6 too high, so a large birefringence may be half the real one, and a small one many times too small or of the wrong sign.", "The onsets share the error of HSE06's gap. In our tests on 19 crystals other than halides to which it gave over 6 eV, HSE06 missed the measured gap, mostly an edge of absorption, by 0.65 eV on average, and was usually too narrow.", "The remaining notes are on the crystal's structure and ground state.", "The gap in r²SCAN+rVV10 is typically 20 to 30% too narrow, by our tests."], "values": {"refractive_index_at_long_wavelengths": 1.61, "electronic_permittivity": 2.6, "refractive_index_at_589_nm": 1.62, "refractive_index_at_589_nm_by_polarisation": {"at 29° from b": 1.62, "at 7° from c": 1.62, "at 25° from a": 1.63}, "birefringence_at_long_wavelengths": 0.011, "birefringence_at_589_nm": 0.011, "abbe_number": 82, "onset_of_direct_absorption_at_1_per_μm_eV": 7.69, "onset_above_band_gap_eV": 0.85, "onset_of_direct_absorption_at_10_per_μm_eV": 8.32, "direct_absorption_at_589_nm_per_μm": 0, "efficiency_of_an_ideal_solar_cell_0.5_μm_thick_by_direct_absorption_percent": 0.0}, "structure": {"cell": {"a": 5.037, "b": 6.295, "c": 8.88, "alpha": 77.1, "beta": 79.74, "gamma": 89.31}, "sites": [["N", "2i", 0.1438, 0.4997, 0.3458], ["H", "2i", -0.0072, 0.4652, 0.2889], ["H", "2i", 0.07, 0.8358, 0.2949], ["H", "2i", 0.1974, 0.1664, 0.438], ["H", "2i", 0.2627, 0.7487, 0.4449], ["H", "2i", 0.3235, 0.5154, 0.2656], ["H", "2i", 0.3396, 0.3477, 0.5295], ["Ga", "2i", 0.3335, 0.8061, 0.8571], ["C", "2i", 0.0897, 0.7087, 0.3972], ["C", "2i", 0.1642, 0.3148, 0.4809], ["P", "2i", 0.2383, 0.2746, 0.9371], ["O", "2i", 0.0712, 0.7531, 0.0378], ["O", "2i", 0.3183, 0.2558, 0.0994], ["O", "2i", 0.3165, 0.5002, 0.8265], ["O", "2i", 0.381, 0.111, 0.8499], ["F", "2i", 0.2653, 0.8763, 0.6593]], "relaxed_in": "r²SCAN+rVV10", "starting_structure": "a measured one from the Crystallography Open Database"}, "ground_state": {"method": "r²SCAN+rVV10", "program": "dft", "energy_above_hull_meV_per_atom": 65, "magnetic_order": "none"}, "notes_on_the_results": {"notes": ["Every transition is moved up by 1.30 eV, which makes the least direct gap 6.84 eV, as in HSE06. That is also its band gap.", "The transition across r²SCAN+rVV10's least direct gap, at Γ, is forbidden or nearly so: its Kane energy 2|p|²/m is under 0.01 eV. The first transition at that point whose mean Kane energy is 1 eV or more lies 1.26 eV higher.", "Direct absorption that is under 1 per μm, but can still matter in a thick piece, begins at the least direct gap of 6.84 eV.", "Some polarisation reaches 1 per μm at 7.42 eV, and at 7.96 eV all of them do, a spread of 0.54 eV. The first polarisation lies at 15° from b and the last at 30° from a, 77° apart.", "Up to 14 eV, the mean ε₂, smoothed, has a peak of 1.2 at 9.1 eV."]}, "run_times": {"this_property": ["HSE06 single point with band energies (32 atoms, 24 k-points, bands at 5 k-points): 27 s on 16 vCPUs (AMD EPYC).", "r²SCAN+rVV10 single point with independent-particle optics, 2 runs (32 atoms, 72 k-points): 19 s (1 k-point for the optics, 53 empty bands) and 6.4 min (75 empty bands) on 16 vCPUs (AMD EPYC).", "Together these used 1.9 vCPU-hours."]}}